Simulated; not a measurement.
{"formula": "C17H11FN4O3S2", "space_group": "P-1", "property": "relaxed structure and formation energy", "method": {"name": "r²SCAN+rVV10", "program": "dft", "known_error": "On molecular and organic crystals with hydrogen in our tests, none with a Hubbard U, it put 14 formation energies 0.1 eV per atom below their measured enthalpies, and made volumes 5% too small, on average. Its competing phases and elements may have used any of our builds. Put on one zero, their energies agreed within 0.13 meV per atom in nine of ten, but about one magnetic run in fifty ended in another state."}, "notes": ["The hull is built from a list of measured and predicted phases of these elements, in the same method. Most of those were relaxed by a learned potential and then loosely by DFT, which in a few left the potential's cell as it was.", "The formation energy leaves out zero-point energy, which matters with so much hydrogen.", "The cohesive energy is relative to free atoms, and not to free molecules.", "An organic compound can lie far above the hull and still keep, since its bonds change only over high barriers.", "The groups are judged by their atoms' distances, and leave out bonds to metals.", "A label such as C1 counts that element's sites, in the structure's order.", "The formation energy is relative to graphite, H₂ molecules, O₂ molecules, N₂ molecules, orthorhombic S₈ and F₂ molecules.", "Our list of phases has no other structure of this formula, so none was compared."], "caution": "Some of these results are doubtful; see the notes after them.", "values": {"formation_energy_eV_per_atom": -0.076, "energy_above_hull_meV_per_atom": 365, "cohesive_energy_eV_per_atom": 5.12, "band_gap_eV": 1.9, "gap_is_direct": false, "least_direct_gap_eV": 1.95, "density_g_per_cm3": 1.62, "volume_Å3_per_atom": 10.83, "magnetic_order": "none", "covalent_groups_of_non_metals_per_formula_unit": {"C17H11FN4O3S2": 1}, "dimensions_of_bonding": 0, "is_polar": false, "nearest_neighbours_Å": {"C–H": 1.08, "C–O": 1.22, "O–N": 1.22, "C–N": 1.31, "C–F": 1.35, "C–C": 1.38, "C–S": 1.73}, "neighbours": {"C1": "2 N at 1.31 and 1.37 Å (121° apart) and 1 S at 1.73 Å", "C2 and C13": "3 C at 1.39 to 1.50 Å", "C3, C4, C6, C7, C11, C12, C16 and C17": "1 H at 1.08 to 1.09 Å and 2 C at 1.38 to 1.40 Å (C–C–C 118 to 121°)", "C5": "1 H at 1.09 Å, 1 N at 1.46 Å, 1 C at 1.50 Å (N–C–C 115°) and 1 S at 1.85 Å", "C8": "1 N at 1.31 Å, 1 C at 1.46 Å (N–C–C 122°) and 1 S at 1.74 Å", "C9": "1 F at 1.35 Å and 2 C at 1.38 and 1.39 Å", "C10": "1 O at 1.22 Å, 1 N at 1.38 Å and 1 C at 1.50 Å", "C14": "2 C at 1.39 Å and 1 N at 1.46 Å", "C15": "2 H at 1.09 Å (108° apart), 1 C at 1.50 Å and 1 S at 1.81 Å (C–C–S 108°)", "H1, H2, H3, H4, H5, H6, H7, H8, H9, H10 and H11": "1 C at 1.08 to 1.09 Å", "O1 and O2": "1 N at 1.22 to 1.23 Å", "O3": "1 C at 1.22 Å", "N1 and N4": "1 C at 1.31 Å and 1 N at 1.35 Å (C–N–N 112 to 114°)", "N2": "3 C (1 at 1.37, 1 at 1.38 and 1 at 1.46 Å)", "N3": "2 O at 1.22 and 1.23 Å (124° apart) and 1 C at 1.46 Å", "S1 and S2": "2 C at 1.73 to 1.85 Å (86 to 95° apart)", "F": "1 C at 1.35 Å"}, "lowest_mixture_of_other_formulas": [{"formula": "C", "share_of_atoms": 0.447}, {"formula": "(NH4)2SO4", "space_group": "Pna2_1", "share_of_atoms": 0.296, "formation_energy_eV_per_atom": -0.92, "structure_is_from": "the Materials Project"}, {"formula": "NH4F", "space_group": "P-43m", "share_of_atoms": 0.158, "formation_energy_eV_per_atom": -0.962, "structure_is_from": "our own calculations"}, {"formula": "(NH4)2S5", "space_group": "P2_1/c", "share_of_atoms": 0.049, "formation_energy_eV_per_atom": -0.3, "structure_is_from": "the Materials Project"}, {"formula": "N2", "space_group": "P4_2/mnm", "share_of_atoms": 0.033, "formation_energy_eV_per_atom": -0.047, "structure_is_from": "the Materials Project"}, {"formula": "S", "share_of_atoms": 0.016}], "energy_above_that_mixture_meV_per_atom": 365}, "structure": {"cell": {"a": 7.116, "b": 8.556, "c": 15.122, "alpha": 69.86, "beta": 86.28, "gamma": 72.41}, "sites": [["C", "2i", 0.0184, 0.169, 0.3413], ["C", "2i", 0.0012, 0.8444, 0.8602], ["C", "2i", 0.0753, 0.6643, 0.9038], ["C", "2i", 0.0722, 0.9544, 0.8893], ["C", "2i", 0.1687, 0.0749, 0.2111], ["C", "2i", 0.2153, 0.5941, 0.9777], ["C", "2i", 0.2109, 0.8865, 0.9639], ["C", "2i", 0.2142, 0.7979, 0.542], ["C", "2i", 0.2767, 0.7075, 1.0076], ["C", "2i", 0.3138, 0.2374, 0.2791], ["C", "2i", 0.3026, 0.6665, 0.4149], ["C", "2i", 0.3554, 0.2289, 0.6129], ["C", "2i", 0.3435, 0.7569, 0.4693], ["C", "2i", 0.3995, 0.3199, 0.6652], ["C", "2i", 0.4729, 0.2003, 0.2126], ["C", "2i", 0.4315, 0.6271, 0.3475], ["C", "2i", 0.484, 0.1918, 0.5455], ["H", "2i", 0.025, 0.577, 0.8803], ["H", "2i", 0.0177, 0.0945, 0.8546], ["H", "2i", 0.1762, 0.9396, 0.2508], ["H", "2i", 0.1699, 0.6261, 0.4245], ["H", "2i", 0.2238, 0.1873, 0.6256], ["H", "2i", 0.2743, 0.4542, 1.012], ["H", "2i", 0.2645, 0.9703, 0.9888], ["H", "2i", 0.403, 0.5548, 0.3064], ["H", "2i", 0.3884, 0.8745, 0.7463], ["H", "2i", 0.4499, 0.1253, 0.5025], ["H", "2i", 0.4914, 0.3232, 0.1647], ["O", "2i", 0.111, 0.3188, 0.7441], ["O", "2i", 0.2984, 0.4506, 0.7775], ["O", "2i", 0.3136, 0.3183, 0.3313], ["N", "2i", 0.1099, 0.9162, 0.653], ["N", "2i", 0.1645, 0.166, 0.2775], ["N", "2i", 0.261, 0.365, 0.7343], ["N", "2i", 0.2418, 0.8965, 0.5865], ["S", "2i", 0.0118, 0.7208, 0.5794], ["S", "2i", 0.4029, 0.0786, 0.1502], ["F", "2i", 0.4053, 0.6411, 0.0825]], "relaxed_in": "r²SCAN+rVV10", "before_relaxation": {"source": "a measured one from the Crystallography Open Database", "space_group": "P-1", "cell": {"a": 7.236, "b": 9.134, "c": 14.464, "alpha": 71.67, "beta": 87.16, "gamma": 75.69}, "sites": [["C", "2i", 0.0012, 0.1713, 0.3554], ["C", "2i", 0.0073, 0.8531, 0.8532], ["C", "2i", 0.0664, 0.6986, 0.8988], ["C", "2i", 0.0798, 0.9547, 0.8836], ["C", "2i", 0.1554, 0.0799, 0.2231], ["C", "2i", 0.207, 0.6378, 0.9716], ["C", "2i", 0.219, 0.9, 0.9583], ["C", "2i", 0.2339, 0.7965, 0.5283], ["C", "2i", 0.262, 0.7377, 0.9996], ["C", "2i", 0.2846, 0.2557, 0.2912], ["C", "2i", 0.3348, 0.6556, 0.4043], ["C", "2i", 0.3399, 0.2276, 0.6301], ["C", "2i", 0.3617, 0.7569, 0.4555], ["C", "2i", 0.3738, 0.3213, 0.6773], ["C", "2i", 0.4389, 0.2213, 0.2199], ["C", "2i", 0.4619, 0.6221, 0.3349], ["C", "2i", 0.4715, 0.1906, 0.5611], ["H", "2i", 0.0117, 0.6288, 0.8813], ["H", "2i", 0.0356, 0.0637, 0.8538], ["H", "2i", 0.1582, 0.9692, 0.2602], ["H", "2i", 0.2304, 0.6107, 0.4172], ["H", "2i", 0.232, 0.1873, 0.6423], ["H", "2i", 0.2581, 0.529, 0.9985], ["H", "2i", 0.2763, 0.9664, 0.978], ["H", "2i", 0.4381, 0.5628, 0.2971], ["H", "2i", 0.4388, 0.827, 0.7454], ["H", "2i", 0.446, 0.1288, 0.5254], ["H", "2i", 0.448, 0.3201, 0.1711], ["O", "2i", 0.0868, 0.3361, 0.7536], ["O", "2i", 0.2723, 0.4449, 0.7946], ["O", "2i", 0.2824, 0.3324, 0.3415], ["N", "2i", 0.1157, 0.9161, 0.6383], ["N", "2i", 0.1477, 0.1734, 0.2892], ["N", "2i", 0.239, 0.3659, 0.7506], ["N", "2i", 0.2535, 0.8935, 0.5692], ["S", "2i", 0.0415, 0.7131, 0.5683], ["S", "2i", 0.3855, 0.0923, 0.1624], ["F", "2i", 0.4006, 0.6694, 0.077]]}}, "measured": ["Measured at an unlisted temperature: a = 7.236 Å, b = 9.134 Å, c = 14.464 Å, α = 71.67°, β = 87.16° and γ = 75.69° (Yu et al., Acta Crystallographica E, 2010; COD 2226630). The relaxed volume is 6.3% smaller. In the measured cell, the relaxed fractional coordinates put the farthest atom 0.63 Å from its measured place. One C atom's nearest O in the measured crystal lies at 1.16 Å, and in the relaxed one those two lie 1.22 Å apart. One C atom's 2 nearest C in the measured crystal lie at a mean of 1.32 Å, and in the relaxed one the same atoms lie at a mean of 1.38 Å. Either the calculation or the measurement may be at fault, since published coordinates are often much less sure than the cell."], "notes_on_the_results": {"notes": ["DFT reaches this structure both by itself and after a learned potential has taken the relaxation's first steps. No distortion of lower symmetry was looked for, except any that an order of spins or orbitals brings, so the crystal may be unstable against one.", "Its volume ends 6% smaller and its cell's b ends 6% shorter than in the measured structure from which it began. The calculation leaves out thermal and zero-point expansion.", "The strongest bonds, judged by their lengths, form separate C₁₇H₁₁O₃N₄S₂F groups, and the shortest contact between those is H–H at 2.07 Å. Between atoms other than H it is O–F at 2.83 Å.", "The NH₄F in the mixture lies 11 meV per atom below a measured form, which is in space group P6_3mc (COD 2107259).", "No moments survive from a start with parallel spins.", "The band gap is indirect, from a point near k = (−0.03, 0.2, 0.38) to the zone-boundary point k = (0.5, 0, −0.5). The least direct gap lies at a point near k = (−0.3, 0.17, 0.36). Here k is in the reciprocal axes of the conventional cell.", "In our tests on crystals of molecules, so narrow a gap in r²SCAN+rVV10 was typically 25 to 40% narrower than HSE06's, which may itself be too narrow."]}, "run_times": {"relaxation_and_ground_state": ["The learned potential PET-MAD, first guess at the structure, which DFT may not use (76 atoms): 77 s on 4 vCPUs (AMD EPYC).", "r²SCAN+rVV10 single point, 2 runs (76 atoms, spin-polarised): 29 s (18 k-points) and 32 s (12 k-points) on 16 vCPUs (Intel Xeon).", "r²SCAN+rVV10 relaxation, 5 runs (76 atoms): from 13 s (12 k-points, 2 steps) to 89 s (12 k-points, 19 steps) on 16 vCPUs (Intel Xeon), summing to 3.8 min.", "r²SCAN+rVV10 single point with band energies, 3 runs (76 atoms, 18 k-points): from 11 s (bands at 15 k-points) to 43 s (bands at 64 k-points) on 16 vCPUs, summing to 95 s.", "Together these used 1.8 vCPU-hours."]}}